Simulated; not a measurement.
{"formula": "Sr2ScO3Br", "space_group": "P4/nmm", "property": "refractive index and optical absorption", "method": {"name": "r²SCAN+rVV10 by independent particles, moved to HSE06's gap, without excitons, local fields, phonons or spin–orbit coupling", "program": "dft", "known_error": "In our tests on 54 crystals with direct gaps over 1.2 eV, it missed the refractive index measured below the gap by 3% on average, while Abbe numbers were about a quarter too high, and absorption near the edge was often only half the measured."}, "notes": ["The remaining notes are on the crystal's structure and ground state.", "The gap in r²SCAN+rVV10 is typically 20 to 30% too narrow, by our tests."], "caution": "The crystal's structure or ground state is in some doubt; see the notes after the results.", "structure": {"origin_choice": 2, "cell": {"a": 4.083, "c": 14.676}, "sites": [["Sr", "2c", 0.25, 0.25, 0.0921], ["Sr", "2c", 0.25, 0.25, 0.3323], ["Sc", "2c", 0.25, 0.25, 0.7953], ["O", "2c", 0.25, 0.25, 0.9293], ["O", "4f", 0.75, 0.25, 0.2264], ["Br", "2c", 0.25, 0.25, 0.5802]], "relaxed_in": "r²SCAN+rVV10", "starting_structure": "a calculated one, made by putting other elements into a structure from the Materials Project or the Crystallography Open Database and relaxing it with the learned potential PET-OMat"}, "values": {"refractive_index_at_long_wavelengths": 1.9, "electronic_permittivity": 3.6, "refractive_index_at_589_nm": 1.93, "refractive_index_at_589_nm_by_polarisation": {"across c": 1.92, "along c": 1.94}, "birefringence_at_long_wavelengths": 0.022, "birefringence_at_589_nm": 0.024, "abbe_number": 40, "onset_of_direct_absorption_at_1_per_μm_eV": 5.94, "onset_above_band_gap_eV": 0.41, "onset_of_direct_absorption_at_10_per_μm_eV": 6.43, "direct_absorption_at_589_nm_per_μm": 0, "efficiency_of_an_ideal_solar_cell_0.5_μm_thick_by_direct_absorption_percent": 0.0}, "ground_state": {"method": "r²SCAN+rVV10", "program": "dft", "energy_above_hull_meV_per_atom": 0, "magnetic_order": "none"}, "notes_on_the_results": {"notes": ["Every transition is moved up by 0.96 eV, which makes the least direct gap 5.77 eV, as in HSE06. The band gap in HSE06 is 5.54 eV, and without phonons nothing is absorbed between the two.", "The transition across r²SCAN+rVV10's least direct gap, at Γ, is weak: its Kane energy 2|p|²/m is 0.29 eV, as a mean over polarisations (0.43 across c and 0.00 along c). That is summed over the 2 transitions within about 0.03 eV of the lowest. The first transition at that point whose mean Kane energy is 1 eV or more lies 0.17 eV higher.", "Some polarisation reaches 1 per μm at 5.93 eV, and at 6.17 eV all of them do, a spread of 0.24 eV. By axis, it is first reached at 5.93 eV across c and 6.17 eV along c.", "Up to 13 eV, the mean ε₂, smoothed by 0.1 eV, has peaks of 6.1 at 8.1 eV and 5.5 at 9.3 eV.", "The onsets share the error of HSE06's gap. In our tests on crystals other than halides to which it gave 4 to 6 eV, HSE06 missed 14 measured band gaps by 0.4 eV on average, nearly always too narrow, and 28 edges of absorption by as much, either way.", "The remaining notes are on the crystal's structure and ground state.", "The crystal's strongest bonds, judged by their lengths, formed layers before its relaxation, and now form a three-dimensional network."]}, "run_times": {"this_property": ["HSE06 single point with band energies (14 atoms, 36 k-points, bands at 2 k-points): 10 s on 16 vCPUs (AMD EPYC).", "r²SCAN+rVV10 single point with independent-particle optics (14 atoms, 64 k-points, 16-point k-mesh for the optics, 136 bands, k·p interpolation between the k-points): 47 s on 4 vCPUs (AMD EPYC).", "r²SCAN+rVV10 single point with independent-particle optics (14 atoms, 64 k-points, 1 k-point for the optics, 60 empty bands): 21 s on 4 vCPUs (Intel Xeon).", "Together these used 7.2 vCPU-minutes."]}}